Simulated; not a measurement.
{"step": "Al(acac)I* → Al(acac)* + I*", "abbreviations": {"acac": "acetylacetonate, C5H7O2"}, "face": "θ-CuAl₂(101)", "about": "Part of a network of reactions for the thermal atomic layer deposition of CuAl2 on itself. The slab was cut from the crystal at rev-vdW-DF2's lattice (a = 6.044, c = 4.870 Å), and is 6.3 Å thick, with its lowest 42% of atoms held and Al and Cu outermost. In rev-vdW-DF2 its surface energy is 20% above that of the lowest face that was tried, (001), at chemical potentials midway between those of the film's equilibria with its two neighbouring solids. In rev-vdW-DF2's tests of this slab with Cl, CO and an adatom, a finer k-mesh than the energies' moved an energy of adsorption by up to 0.03 eV (2.5%), a wider cell (where the site was the same) by 0.01 eV (1.1%), and more held layers by 0.11 eV (10.4%), where the percentages are of those energies' mean size. By rev-vdW-DF2's static energies this ending would take up more Al even at the film's Al-poor limit, so a lone fragment here binds to a face that would probably be partly covered. The film is taken to be this form of the crystal, though it may grow in another, or be amorphous.", "method": "Plane-wave PAW DFT in our DFT code. rev-vdW-DF2 made the structures and vibrations, from starts that learned potentials proposed, and r²SCAN+rVV10, optB88-vdW and RPBE are single points on those structures. optB88-vdW is close kin to rev-vdW-DF2, so their agreement shows little, and RPBE has no dispersion, so it binds large fragments too weakly. A star marks what is adsorbed. Each fragment is alone in its cell on a clean face, where a film that grows is crowded and rough. Energies are electronic, with no zero-point energy unless they say so. The slab is Al48Cu24, with its lowest 30 atoms held, in a cell of 1.41 nm² by 25 Å, with a dipole correction. Its k-mesh is 2×2 shifted for structures and 3×3 shifted for energies, which are extrapolated from a Gaussian smearing of 0.2 eV. Each energy had a search for lower electronic states. rev-vdW-DF2's also tested for a magnet, and the other methods have spin only where it found one. Wavenumbers are with the slab held still, so by the reduced mass the stretch of a bond to one of its atoms is too low, by up to about half where that atom is much the lighter. Reactants and products are each at their lowest found, and apart, from runs that aren't among those timed here. Atoms count as bonded within 1.22 times the sum of their covalent radii plus 0.1 Å, and hollows of different stacking aren't told apart.", "search": "The learned potential PET-MAD began 18 scans and 40 guesses with the bonds half made, and refined the lowest, which it also tried at 24 other places. Another learned potential climbed from 32 copies of the lowest tops. DFT tried 4 of the lowest paths, and a lower one may exist. Moves between sites and conformers are taken to be faster than the step. One calculator jumped between all these structures, which is the likely cause of any warning on its trajectory's energy.", "known_errors": ["Against 15 barriers of small molecules on Ru, Rh, Ir and NiAl, derived from measurements (three are those of functionals that match molecular beams, one of them RPBE), the mean absolute error was 0.41 eV (46% of the mean size) in rev-vdW-DF2, 0.50 (55%) in r²SCAN+rVV10, 0.35 (39%) in optB88-vdW and 0.16 (18%) in RPBE. On average rev-vdW-DF2 put the 7 from the gas 0.56 eV (77%) too low, the 5 splittings on the surface 0.29 eV (31%) too low and the 3 recombinations 0.28 eV (22%) too high. In rev-vdW-DF2, 29 differences between them of over 0.2 eV (0.87 on average) were 58% off, and 86% had the right sign. So rev-vdW-DF2 missed our pass mark (0.2 eV and 25%, with differences under 50% off and 85% right in sign). RPBE met it. Trends between faces are barely tested. No measured case had a halogen, a precursor or a large ligand, or was on Mo or a silicide.", "In all 26 whole reactions that were checked against tabulated enthalpies (of metal halides, carbonyls and RuO₄), all four methods put the way from the gaseous precursor to the film too far uphill, by a mean 1.6 to 1.9 eV a molecule (47% to 57% of the mean size). Their spread doesn't show this error, and how it's shared among the steps is unknown.", "A random 162 steps were searched again on PET-MAD alone, about three times as hard and from another seed. In rev-vdW-DF2 its top was over 0.1 eV lower (about 14% of a typical barrier) in 24, and that much higher in 11. Only 10 of the lower ones were converged saddles that lead to the products, and those were at most 0.5 eV lower.", "As a test of the program alone, VASP made r²SCAN+rVV10 single points on the same structures for 1099 steps of smaller fragments without spin. Its barriers differed from our DFT code's by a mean 0.004 eV (0.6% of their mean size), and by at most 0.03."], "outcome": "The top is a saddle that was converged on DFT's forces, with a negative curvature along its mode. DFT relaxations from its two sides gave the structures before and after it. Those could stop at 0.05 eV/Å, so either may be a shelf and no true minimum.", "top_above_the_reactants_eV": {"rev-vdW-DF2": 0.43, "r²SCAN+rVV10": 0.32, "optB88-vdW": 0.54, "RPBE": -0.31, "range": "0.85 eV, 213% of their mean size (0.22 eV without RPBE)"}, "reaction_energy_eV": {"rev-vdW-DF2": 0.37, "r²SCAN+rVV10": 0.25, "optB88-vdW": 0.51, "RPBE": 0.22, "range": "0.29 eV, 86% of their mean size (0.26 eV without RPBE)", "signs": "agree"}, "rates": {"about": "By transition-state theory, at kT/h over the highest in free energy of the top and the two sides, with no tunnelling, diffusion or count of equivalent paths. Where two fragments meet, a constant is per site, and is to be multiplied by both coverages. The adsorbate's atoms vibrate harmonically on a rigid slab, with imaginary modes and those under 50 cm⁻¹ raised to that, which understates the entropy of what is loosely bound.", "°C": [200, 300, 400], "forward": {"rev-vdW-DF2_zero_point_change_to_the_top_eV": 0.01, "rev-vdW-DF2_prefactor_over_the_top_at_300_°C_per_s": "4.8e+14", "log10_rate_constant_per_s": {"rev-vdW-DF2": [9.9, 10.8, 11.4], "r²SCAN+rVV10": [11.2, 11.8, 12.3], "optB88-vdW": [8.7, 9.7, 10.4], "RPBE": [11.8, 12.2, 12.6], "range": [3.1, 2.5, 2.2], "range_without_RPBE": [2.5, 2.1, 1.9]}}, "backward": {"rev-vdW-DF2_zero_point_change_to_the_top_eV": 0.04, "rev-vdW-DF2_prefactor_over_the_top_at_300_°C_per_s": "6.7e+13", "log10_rate_constant_per_s": {"rev-vdW-DF2": [12.7, 12.9, 13.1], "r²SCAN+rVV10": [12.7, 13.0, 13.1], "optB88-vdW": [13.0, 13.1, 13.1], "RPBE": [13.0, 13.1, 13.1], "range": [0.3, 0.2, 0.0], "range_without_RPBE": [0.3, 0.2, 0.0]}}}, "in_rev-vdW-DF2": {"apart": {"Al(acac)I*": "Al to 2 Al and 1 Cu; O to 1 Al (×2); C to 1 Al", "Al(acac)*": "Al to 2 Al and 1 Cu; C to 1 Al and 1 Cu; O to 1 Al", "I*": "I to 1 Al and 1 Cu"}, "along_the_path": {"before": {"eV_against_the_top_on_the_structures_mesh": -0.04, "parting_Al1–I16_Å": 2.75, "bonded": "Al to 1 Al and 1 Cu; I to 1 Al"}, "top": {"eV_against_the_top_on_the_structures_mesh": 0.0, "parting_Al1–I16_Å": 3.22, "bonded": "Al to 1 Al and 1 Cu; I to 1 Al"}, "after": {"eV_against_the_top_on_the_structures_mesh": -0.11, "parting_Al1–I16_Å": 4.21, "bonded": "Al to 1 Al and 1 Cu; I to 1 Al and 1 Cu"}}, "at_the_top": {"bonds_to_the_slab_Å": {"Al1–Cu(s)": [2.27], "Al1–Al(s)": [3.01], "I16–Al(s)": [2.67]}, "own_bonds_Å": {"C2–C6": 1.49, "Al1–O7": 1.81, "C6–O7": 1.3, "C6–C8": 1.4, "C8–C10": 1.4, "C10–C11": 1.49, "Al1–O15": 1.81, "C10–O15": 1.3, "Al1–I16": 3.22}, "bader_charge_e": 0.28, "bader_charges_e": {"Al1": 1.93, "C2": 0.02, "C6": 0.72, "O7": -1.32, "C8": -0.04, "C10": 0.71, "C11": 0.02, "O15": -1.32, "I16": -0.7}, "work_function_eV": {"clean": 4.6, "with_it": 3.33}, "d_band_centre_of_the_bonded_atoms_when_clean_eV": -3.3, "largest_move_of_a_slab_atom_Å": 0.12, "wavenumbers_cm-1": "33i 18 30 34 41 45 72 104 111 118 129 145 170 184 265 363 379 413 529 536 624 639 690 791 929 941 1002 1010 1013 1015 1174 1284 1340 1349 1360 1404 1411 1418 1431 1474 1526 2943 2948 2991 3005 3056 3058 3124", "structure_Å": "Al1 0.00 0.00 1.83; C2 -2.52 -2.12 4.28; H3 -2.24 -3.10 3.87; H4 -3.47 -1.85 3.80; H5 -2.66 -2.19 5.36; C6 -1.48 -1.13 3.90; O7 -1.31 -0.97 2.62; C8 -0.74 -0.42 4.86; H9 -0.94 -0.61 5.91; C10 0.23 0.55 4.54; C11 0.97 1.29 5.60; H12 0.60 1.06 6.61; H13 0.89 2.37 5.41; H14 2.04 1.04 5.54; O15 0.56 0.86 3.32; I16 2.15 -2.31 2.48; Cu(s) 0.28 0.05 -0.42; Al(s) -1.14 2.08 -0.03; Al(s) 1.88 -1.74 -0.11"}}, "notes": ["In RPBE the top lies below the reactants or the products, so the barrier is only the rise to the higher of those."], "run_times": ["a search for a fragment's poses with the learned potential PET-MAD (88 atoms): 738 s on 16 vCPUs (AMD EPYC).", "a search for a step's saddles with the learned potential PET-MAD (88 atoms): 1,590 s on 16 vCPUs (AMD EPYC).", "rev-vdW-DF2 search for a saddle and its ends in our DFT code, with the learned potential PET-MAD choosing the steps, 2 runs (88 atoms): 786 to 1,136 s each on 16 vCPUs (Intel Xeon).", "rev-vdW-DF2 relaxation of a slab in our DFT code (72 atoms): 53 s on 16 vCPUs (Intel Xeon).", "rev-vdW-DF2 single point on a slab in our DFT code, with a search for lower electronic states, 3 runs (72 to 88 atoms): 18 to 590 s each on 16 vCPUs (AMD EPYC, Intel Xeon).", "r²SCAN+rVV10 single point on a slab in our DFT code, with a search for lower electronic states, 2 runs (72 to 88 atoms): 322 to 394 s each on 16 vCPUs (Intel Xeon).", "optB88-vdW single point on a slab in our DFT code, with a search for lower electronic states, 2 runs (72 to 88 atoms): 32 to 41 s each on 16 vCPUs (AMD EPYC, Intel Xeon).", "RPBE single point on a slab in our DFT code, with a search for lower electronic states, 2 runs (72 to 88 atoms): 27 to 176 s each on 16 vCPUs (AMD EPYC, Intel Xeon).", "searches for saddles and their ends with a learned potential, and not DFT (88 atoms): 19 s on one shared H100.", "rev-vdW-DF2 force constants of an adsorbate by finite differences in our DFT code, 3 runs (88 atoms): 454 to 1,588 s each on 16 vCPUs (AMD EPYC, Intel Xeon)."]}